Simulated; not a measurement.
{"formula": "CaPt3P", "space_group": "P4/nmm", "property": "plasma frequency and Fermi velocity", "method": {"name": "r²SCAN", "program": "Our DFT code and BoltzTraP2 26.3.1", "known_error": "In our tests on 28 metals, its plasma frequencies missed the measured ones by 13% in the median and were mostly too high, most of all in the magnets Fe and FeSn, at 1.7 and 2.6 times the measured."}, "notes": ["BoltzTraP2 interpolated the bands from 294 irreducible k-points. The sums over the Fermi surface are at 300 K, without spin–orbit coupling. The plasma frequency is Drude's, unscreened. All electrons are taken to have one mean free path λ, which isn't calculated. Correlations that make electrons heavier are left out."], "structure": {"origin_choice": 2, "cell": {"a": 5.692, "c": 5.431}, "sites": [["Ca", "2a", 0.75, 0.25, 0], ["Pt", "2c", 0.25, 0.25, 0.1369], ["Pt", "4e", 0, 0, 0.5], ["P", "2c", 0.25, 0.25, 0.7318]], "relaxed_in": "r²SCAN", "starting_structure": "a calculated one from the Materials Cloud three-dimensional crystals database, as copied in the data set Massive Atomic Diversity"}, "values": {"plasma_frequency_eV": 3.66, "rms_fermi_velocity_1e5_m_per_s": 4.51, "resistivity_times_mean_free_path_1e-16_ohm_m2": 17.8, "lowest_plasma_frequency_eV": 3.37, "highest_plasma_frequency_eV": 4.18, "resistivity_times_mean_free_path_along_best_axis_1e-16_ohm_m2": 13.0, "resistivity_times_mean_free_path_along_worst_axis_1e-16_ohm_m2": 21.8}, "ground_state": {"method": "r²SCAN", "program": "our DFT code", "energy_above_hull_meV_per_atom": 0, "magnetic_order": "none"}, "notes_on_the_results": {"notes": ["The plasma frequency is 3.37 eV in the ab plane and 4.18 along c, with a root mean square of 3.66.", "The resistivity times λ is 21.8 × 10⁻¹⁶ Ω m² in the ab plane and 13.0 along c, with a harmonic mean of 17.8.", "The remaining notes are on the crystal's structure and ground state.", "An estimate puts this formula's other structure higher. It rests on a stored DFT result in VASP's r²SCAN, shifted by a fit to the scale of our DFT code's r²SCAN. Only the shift depends on a structure that a learned potential relaxed."]}, "run_times": {"this_property": ["Our DFT code, r²SCAN single point with band energies (10 atoms, 250 k-points, bands at 54 k-points): 14 s on 4 vCPUs (AMD EPYC).", "Our DFT code, r²SCAN single point with band energies, 4 runs (10 atoms, 250 k-points): from 7 s (bands at 125 k-points) to 23 s (bands at 320 k-points) on 16 vCPUs, summing to 54 s.", "BoltzTraP2, band interpolation and Boltzmann transport, 3 runs (10 atoms, 5 bands): from 4 s (54 irreducible k-points) to 4 s (294 irreducible k-points) on 4 vCPUs (Intel Xeon), summing to 12 s.", "Together these used 16 vCPU-minutes."]}}